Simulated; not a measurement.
{"material": "amorphous SiO₂/largely crystalline HfO₂ with an oxide layer of 50% Ca and 50% Y", "family": "dipole layers between amorphous silica and largely crystalline hafnia", "design": {"dopant": "Ca", "codopant": "Y", "share": 50}, "added_cations_1e14_per_cm2": {"Ca": 3.63, "Y": 3.63}, "method": "Learned potentials made this structure. NEP89 quenched the two films, and PET-MAD relaxed them, and then, with every mass set to 25 u, melted the middle of the stack at 5000 K, held it at 3200 K for 4.5 ps, cooled it to 1400 K in 9 ps and then to 100 K, and relaxed it. r²SCAN at 500 eV (PAW, Γ point, dipole correction) then relaxed it for up to 12 steps, towards 0.12 eV/Å. Atoms tagged 0 stayed where the potentials put them, and those tagged 2 moved as one body. The undoped stacks' and crystalline oxides' values were calculated beforehand in the DFT code, with the same PAW files. A threshold shift is the vacuum step of a blank, which is the same stack with a layer of HfO₂, less this stack's.", "check_against_measurements": "This method missed its check: for six elements, differences between mean shifts were 0.32 V off, where 0.25 was allowed and predicting no change gives 0.44. That supports a large change's direction, and not its size. The other quantities are unchecked. No measured shift was compared for Ca. Measured with Y alone, in other stacks: −0.14 V for 0.1 nm of its oxide, and −0.22 V for 0.7 nm (Zheng et al., IEEE Transactions on Electron Devices, 2022).", "limits": "There is no silicon channel, gate metal or fixed charge, and the layer was put at the interface by hand. The potentials have no explicit long-range electrostatics. PET-MAD's energies favour large dipoles more than r²SCAN's do, so it probably exaggerates differences between layers. The slab's free faces can set its gap. The melt's height is fixed by an assumed volume for each oxide, which the added thickness mostly repeats.", "note": "This is one small glass. Its step scatters from glass to glass by 0.6 to 1.2 V, depending on the layer, so only the mean of many is a prediction. A state's shares are as the DFT code divides it among the atoms, and another division would give other shares.", "zero_of_the_shifts": "The blank only adds HfO₂ to HfO₂, which should shift nothing, yet its vacuum step lies 0.26 ± 0.05 V from that of the stack with no layer, for an unknown cause. So the zero of these shifts is unsure by about that much, and those from the blank were mostly more negative than the measured ones.", "threshold_shift_of_all_cells_V": {"mean": -0.735, "standard_error": 0.08, "cells": 128, "mean_from_the_stack_with_no_layer": -0.47}, "r2SCAN": {"vacuum_step_hafnia_less_silica_eV": -1.041, "slab_gap_eV": 4.138, "highest_filled_state_shares": {"O": 0.93, "Si": 0.0, "Hf": 0.06, "Ca": 0.0, "Y": 0.01}, "lowest_empty_state_shares": {"O": 0.43, "Si": 0.0, "Hf": 0.53, "Ca": 0.02, "Y": 0.01}, "threshold_shift_V": -0.236, "largest_force_left_eV_per_angstrom": 0.102, "dopants": {"Ca": {"effective_coordination_number": 4.91, "oxygen_bond_angstrom": 2.321, "share_of_its_oxygens_on_Si": 0.5, "share_of_its_oxygens_on_Hf": 0.44}, "Y": {"effective_coordination_number": 4.81, "oxygen_bond_angstrom": 2.246, "share_of_its_oxygens_on_Si": 0.18, "share_of_its_oxygens_on_Hf": 0.76}}, "Si_O_Si_bridges": 44, "oxygens_on_one_Si": 8, "O_O_bonds": 0}, "structure_from_the_learned_potentials": {"cell_angstrom": [10.5, 10.5, 29.0], "elements": "O O O O O O Si O Si Si Si O O O O O Si Si Si O O O O O O Si Si Si O O O Si O O O O Si O O O O Si O O O O Si Si O O Si Si O O Si O O O O O Si Si Si Si O O O Si O O O Si O O Hf O O Hf Hf Hf O O O Hf O O O O Hf O O O Hf O O Hf O O O O Hf O Hf O O Hf O O O O O O Hf Hf Hf O Hf Hf O O O Hf Hf O Hf O O O Hf O Hf O O O O O O O O Hf Hf O O Hf Ca O Y Ca O O Y O O O O Ca Y Ca Y O O O", "tags": "010001100100101110101101100111011110100001101111011100001100000110101010222211121121122122122121222111221222211122111111122211121211212121222211111111111111111111", "positions_angstrom": [[2.609, 7.785, 8.258], [7.892, 5.7, 12.287], [5.663, 5.964, 8.474], [4.306, 8.141, 6.309], [8.296, 1.01, 6.146], [6.62, 8.001, 12.143], [7.665, 0.641, 11.167], [8.242, 5.737, 7.469], [5.286, 4.387, 8.408], [9.77, 2.56, 11.234], [10.488, 8.053, 6.423], [6.395, 3.799, 7.399], [3.3, 2.557, 11.4], [2.153, 3.563, 5.689], [2.401, 4.469, 9.943], [0.842, 9.579, 9.627], [4.572, 5.18, 13.604], [8.825, 5.439, 5.983], [1.24, 8.084, 9.111], [3.838, 4.085, 7.746], [4.191, 1.426, 9.217], [3.533, 2.267, 16.635], [0.274, 1.742, 5.979], [5.103, 3.894, 9.932], [4.104, 9.03, 12.788], [6.728, 1.001, 6.476], [0.624, 3.317, 6.223], [2.709, 9.81, 12.396], [7.666, 6.927, 9.818], [8.623, 10.158, 10.257], [6.477, 1.127, 8.104], [5.455, 0.461, 9.13], [4.789, 6.777, 13.768], [6.165, 0.369, 10.581], [8.163, 2.241, 10.894], [6.797, 8.0, 7.493], [1.211, 3.519, 9.274], [1.538, 8.068, 5.905], [9.853, 0.628, 8.174], [2.889, 5.972, 6.234], [6.051, 10.086, 6.052], [0.478, 7.58, 11.872], [1.788, 1.996, 9.318], [4.785, 4.361, 5.329], [2.931, 10.465, 10.924], [10.424, 3.678, 10.25], [2.98, 1.419, 10.259], [10.095, 0.103, 9.691], [9.567, 6.902, 5.685], [0.01, 1.15, 10.884], [5.449, 8.198, 13.275], [7.855, 7.069, 11.442], [9.976, 4.324, 5.654], [4.895, 9.647, 8.374], [7.15, 6.618, 8.286], [6.222, 2.207, 5.492], [0.593, 6.45, 12.964], [1.123, 7.158, 10.422], [7.487, 4.775, 5.22], [0.604, 3.731, 7.778], [3.409, 4.463, 6.212], [5.507, 8.925, 7.055], [6.265, 3.812, 5.778], [3.732, 4.018, 10.81], [1.385, 8.86, 12.388], [0.049, 7.833, 8.075], [7.72, 0.578, 12.764], [2.859, 7.511, 6.674], [9.327, 7.842, 11.727], [9.984, 9.557, 6.074], [5.872, 8.774, 14.745], [9.77, 0.587, 6.567], [8.805, 3.522, 21.766], [1.812, 8.773, 21.773], [7.055, 10.186, 22.251], [3.555, 1.127, 23.78], [3.82, 2.308, 19.472], [3.366, 0.7, 18.088], [2.926, 6.123, 18.613], [5.307, 2.274, 23.354], [3.236, 4.784, 14.407], [8.821, 4.462, 17.737], [3.56, 8.818, 23.731], [2.059, 1.188, 15.186], [7.587, 10.438, 16.636], [1.808, 6.051, 21.963], [7.058, 6.377, 23.775], [10.223, 5.068, 15.381], [7.057, 4.936, 22.25], [1.808, 3.523, 21.768], [4.15, 4.964, 12.033], [5.31, 3.52, 21.767], [3.556, 10.186, 22.254], [5.292, 0.115, 18.393], [8.807, 8.771, 21.769], [1.826, 8.815, 19.667], [0.058, 6.377, 23.777], [5.306, 0.799, 21.965], [7.057, 1.128, 23.776], [8.076, 2.753, 15.341], [8.745, 3.654, 19.55], [8.879, 1.847, 18.84], [8.806, 2.274, 23.351], [3.558, 3.569, 23.725], [3.421, 4.75, 20.107], [1.809, 7.522, 23.355], [1.807, 0.801, 21.965], [0.056, 1.129, 23.778], [3.559, 6.375, 23.776], [3.478, 10.066, 20.153], [4.66, 4.73, 17.727], [10.497, 9.581, 20.07], [0.057, 10.188, 22.254], [3.557, 4.936, 22.249], [8.593, 8.641, 19.69], [7.294, 10.178, 19.921], [5.198, 3.757, 19.473], [1.876, 3.158, 19.626], [6.927, 7.632, 19.9], [2.619, 9.229, 17.916], [3.303, 10.414, 16.004], [5.308, 7.523, 23.351], [1.807, 2.274, 23.353], [0.056, 8.819, 23.729], [5.317, 8.767, 19.497], [3.751, 7.514, 19.723], [7.005, 4.556, 20.13], [8.807, 0.798, 21.963], [3.057, 4.166, 16.316], [5.305, 8.771, 21.766], [7.375, 8.236, 16.314], [6.428, 2.794, 18.152], [5.308, 6.048, 21.961], [0.124, 0.93, 15.511], [7.055, 8.82, 23.726], [1.55, 3.141, 15.332], [7.057, 3.57, 23.727], [5.57, 8.146, 17.504], [0.054, 3.57, 23.724], [0.057, 4.938, 22.251], [8.808, 7.523, 23.354], [8.808, 6.05, 21.963], [8.824, 8.043, 17.826], [7.159, 0.932, 18.243], [9.09, 6.573, 14.114], [5.79, 4.328, 14.242], [8.66, 0.317, 14.725], [10.196, 6.256, 17.313], [2.952, 6.42, 16.645], [1.534, 1.532, 18.616], [3.943, 8.363, 16.104], [7.478, 6.317, 15.868], [8.735, 8.663, 14.917], [1.178, 7.003, 18.998], [9.873, 3.047, 12.748], [1.054, 4.449, 13.54], [6.835, 4.326, 16.372], [7.602, 3.497, 13.045], [10.003, 3.114, 16.286], [1.79, 4.353, 17.946], [0.09, 4.266, 20.082], [2.407, 0.545, 13.384]]}, "structure_after_r2SCAN": {"cell_angstrom": [10.5, 10.5, 29.0], "elements": "O O O O O O Si O Si Si Si O O O O O Si Si Si O O O O O O Si Si Si O O O Si O O O O Si O O O O Si O O O O Si Si O O Si Si O O Si O O O O O Si Si Si Si O O O Si O O O Si O O Hf O O Hf Hf Hf O O O Hf O O O O Hf O O O Hf O O Hf O O O O Hf O Hf O O Hf O O O O O O Hf Hf Hf O Hf Hf O O O Hf Hf O Hf O O O Hf O Hf O O O O O O O O Hf Hf O O Hf Ca O Y Ca O O Y O O O O Ca Y Ca Y O O O", "tags": "010001100100101110101101100111011110100001101111011100001100000110101010222211121121122122122121222111221222211122111111122211121211212121222211111111111111111111", "positions_angstrom": [[2.609, 7.785, 8.258], [7.834, 5.508, 12.197], [5.663, 5.964, 8.474], [4.306, 8.141, 6.309], [8.296, 1.01, 6.146], [6.496, 7.763, 12.148], [7.64, 0.549, 11.102], [8.242, 5.737, 7.469], [5.286, 4.387, 8.408], [9.709, 2.485, 11.2], [10.488, 8.053, 6.423], [6.395, 3.799, 7.399], [3.292, 2.472, 11.366], [2.153, 3.563, 5.689], [2.37, 4.399, 9.93], [0.839, 9.545, 9.617], [4.454, 4.973, 13.585], [8.825, 5.439, 5.983], [1.234, 8.05, 9.116], [3.838, 4.085, 7.746], [4.17, 1.419, 9.181], [3.229, 1.782, 16.51], [0.274, 1.742, 5.979], [5.094, 3.864, 9.92], [3.992, 8.791, 12.633], [6.728, 1.001, 6.476], [0.624, 3.317, 6.223], [2.654, 9.67, 12.284], [7.654, 6.895, 9.81], [8.608, 10.07, 10.205], [6.477, 1.127, 8.104], [5.438, 0.462, 9.109], [4.589, 6.581, 13.817], [6.129, 0.31, 10.554], [8.123, 2.145, 10.816], [6.797, 8.0, 7.493], [1.179, 3.457, 9.269], [1.538, 8.068, 5.905], [9.853, 0.628, 8.174], [2.889, 5.972, 6.234], [6.051, 10.086, 6.052], [0.399, 7.471, 11.856], [1.751, 1.932, 9.299], [4.785, 4.361, 5.329], [2.925, 10.37, 10.838], [10.388, 3.607, 10.24], [2.955, 1.347, 10.22], [10.08, 0.05, 9.672], [9.567, 6.902, 5.685], [-0.024, 1.087, 10.878], [5.288, 7.978, 13.235], [7.783, 6.919, 11.437], [9.976, 4.324, 5.654], [4.895, 9.647, 8.374], [7.15, 6.618, 8.286], [6.222, 2.207, 5.492], [0.567, 6.347, 12.951], [1.054, 7.088, 10.393], [7.487, 4.775, 5.22], [0.604, 3.731, 7.778], [3.409, 4.463, 6.212], [5.507, 8.925, 7.055], [6.265, 3.812, 5.778], [3.704, 3.939, 10.775], [1.28, 8.789, 12.314], [0.049, 7.833, 8.075], [7.666, 0.473, 12.69], [2.859, 7.511, 6.674], [9.243, 7.702, 11.754], [9.984, 9.557, 6.074], [5.68, 8.57, 14.691], [9.77, 0.587, 6.567], [8.488, 2.906, 21.655], [1.495, 8.157, 21.662], [6.738, 9.571, 22.14], [3.238, 0.511, 23.669], [3.53, 1.778, 19.327], [3.054, 0.175, 17.957], [2.556, 5.601, 18.538], [4.99, 1.658, 23.243], [3.146, 4.458, 14.351], [8.592, 3.96, 17.627], [3.244, 8.202, 23.62], [1.847, 0.832, 15.078], [7.312, 10.069, 16.549], [1.491, 5.435, 21.852], [6.741, 5.762, 23.665], [10.104, 4.799, 15.284], [6.74, 4.32, 22.139], [1.491, 2.907, 21.658], [4.079, 4.888, 12.002], [4.993, 2.904, 21.656], [3.239, 9.57, 22.144], [4.97, -0.406, 18.286], [8.49, 8.155, 21.659], [1.51, 8.312, 19.556], [-0.258, 5.761, 23.667], [4.989, 0.183, 21.855], [6.74, 0.512, 23.665], [7.88, 2.461, 15.202], [8.458, 3.126, 19.45], [8.509, 1.295, 18.874], [8.489, 1.658, 23.24], [3.241, 2.953, 23.614], [3.102, 4.197, 19.992], [1.492, 6.906, 23.245], [1.49, 0.185, 21.854], [-0.26, 0.513, 23.667], [3.242, 5.76, 23.665], [3.168, 9.508, 20.042], [4.381, 4.258, 17.632], [10.192, 9.08, 19.99], [-0.26, 9.572, 22.143], [3.24, 4.32, 22.139], [8.288, 8.183, 19.592], [6.933, 9.65, 19.839], [4.888, 3.237, 19.346], [1.584, 2.608, 19.521], [6.654, 7.107, 19.733], [2.326, 8.686, 17.796], [2.944, 9.92, 15.89], [4.991, 6.907, 23.241], [1.49, 1.658, 23.243], [-0.261, 8.203, 23.618], [5.028, 8.222, 19.366], [3.453, 6.972, 19.587], [6.7, 3.985, 20.018], [8.49, 0.182, 21.852], [2.839, 3.734, 16.223], [4.988, 8.155, 21.656], [7.131, 7.889, 16.199], [6.109, 2.311, 17.982], [4.991, 5.432, 21.85], [-0.114, 0.632, 15.353], [6.738, 8.204, 23.615], [1.378, 2.804, 15.127], [6.74, 2.955, 23.617], [5.31, 7.67, 17.356], [-0.263, 2.954, 23.614], [-0.26, 4.322, 22.14], [8.491, 6.907, 23.244], [8.491, 5.434, 21.853], [8.558, 7.716, 17.704], [6.81, 0.46, 18.172], [8.999, 6.318, 14.04], [5.698, 4.132, 14.163], [8.411, 0.008, 14.674], [9.805, 5.876, 17.234], [2.655, 5.94, 16.582], [1.236, 0.974, 18.525], [3.637, 7.878, 16.011], [7.388, 5.957, 15.818], [8.503, 8.355, 14.821], [0.827, 6.507, 18.904], [9.764, 2.964, 12.712], [0.98, 4.289, 13.455], [6.659, 3.958, 16.304], [7.478, 3.265, 12.985], [9.842, 2.819, 16.075], [1.506, 3.798, 17.818], [-0.197, 3.715, 19.974], [2.414, 0.406, 13.276]]}, "run_times": ["melt and quench of 2 cells with the learned potential PET-MAD, 64 runs (162 atoms): 2,284 to 5,014 s each on 4 vCPUs (AMD EPYC, Intel Xeon).", "r²SCAN relaxation, 128 runs (162 atoms): 101 to 951 s each on 16 vCPUs (AMD EPYC, Intel Xeon).", "HSE06 single point, 4 runs (162 atoms): 421 to 576 s each on 16 vCPUs (AMD EPYC)."]}